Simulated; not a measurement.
{"formula": "InSbS2", "space_group": "R-3m", "property": "relaxed structure and formation energy", "method": {"name": "r²SCAN+rVV10", "program": "dft", "known_error": "On compounds with a large volume per atom in our tests, it missed measured formation enthalpies by 0.06 eV per atom and volumes by 1.7% on average. Its competing phases and elements may have used any of our builds. Put on one zero, their energies agreed within 0.13 meV per atom in nine of ten, but about one magnetic run in fifty ended in another state."}, "notes": ["A learned potential took the relaxation's first steps, and DFT finished it. No distortion of lower symmetry was looked for, except any that an order of spins or orbitals brings, so the crystal may be unstable against one.", "The values with spin–orbit coupling rest on a further run, with no atom moved. All the others leave it out.", "The hull is built from a list of measured and predicted phases of these elements, in the same method. Most of those were relaxed by a learned potential and then loosely by DFT, which in a few left the potential's cell as it was.", "The states at the Fermi level are averaged over about 0.1 eV.", "The formation energy is relative to fcc In, rhombohedral Sb and orthorhombic S₈."], "structure": {"cell": {"a": 3.701, "c": 24.877}, "sites": [["In", "3a", 0, 0, 0], ["Sb", "3b", 0, 0, 0.5], ["S", "6c", 0, 0, 0.3926]], "relaxed_in": "r²SCAN+rVV10", "before_relaxation": {"source": "a calculated one from the Alexandria database", "space_group": "R-3m", "cell": {"a": 3.757, "c": 25.016}, "sites": [["In", "3a", 0, 0, 0], ["Sb", "3b", 0, 0, 0.5], ["S", "6c", 0, 0, 0.3926]]}}, "values": {"formation_energy_eV_per_atom": -0.447, "energy_above_hull_meV_per_atom": 107, "cohesive_energy_eV_per_atom": 3.35, "band_gap_eV": 0.0, "states_at_fermi_level_per_eV_per_atom": 0.15, "unenhanced_sommerfeld_coefficient_mJ_per_K2_per_mol_of_atoms": 0.35, "density_g_per_cm3": 5.08, "volume_Å3_per_atom": 24.59, "magnetic_order": "none", "formation_energy_with_spin_orbit_eV_per_atom": -0.444, "band_gap_with_spin_orbit_eV": 0.0, "states_at_fermi_level_with_spin_orbit_per_eV_per_atom": 0.15, "dimensions_of_bonding": 3, "is_polar": false, "nearest_neighbours_Å": {"In–S": 2.6, "Sb–S": 2.67}, "neighbours": {"In": "6 S at 2.60 Å [InS₆ octahedron]", "Sb": "2 S at 2.67 Å (180° apart)", "S": "3 In at 2.60 Å and 1 Sb at 2.67 Å"}, "shortest_distances_of_other_pairs_Å": {"In–In": 3.7, "Sb–Sb": 3.7}, "lowest_mixture_of_other_formulas": [{"formula": "In2S3", "space_group": "I4_1/amd", "share_of_atoms": 0.417, "formation_energy_eV_per_atom": -0.772, "structure_is_from": "the Materials Project"}, {"formula": "InSbS3", "space_group": "Pnma", "share_of_atoms": 0.417, "formation_energy_eV_per_atom": -0.557, "structure_is_from": "the Materials Project"}, {"formula": "Sb", "share_of_atoms": 0.167}], "energy_above_that_mixture_meV_per_atom": 107}, "notes_on_the_results": {"notes": ["Through its 6 S, In shares edges with 6 In. That count leaves out Sb.", "Another structure of this formula, one built by analogy with a form of TlSbS₂, in space group P-1, lies 100 meV per atom above the crystal.", "No moments survive from a start with parallel spins."]}, "run_times": {"relaxation_and_ground_state": ["The learned potential PET-MAD, first guess at the structure, which DFT may not use (4 atoms): 12 s on 4 vCPUs (Intel Xeon).", "r²SCAN+rVV10 single point, 3 runs (4 atoms): from 4 s (432 k-points, light settings) to 5 s (432 k-points, spin-polarised, light settings) on 4 vCPUs (Intel Xeon 6975P-C), summing to 14 s.", "r²SCAN+rVV10 relaxation, 2 runs (4 atoms): 6 s (400 k-points, 6 steps) and 94 s (2,700 k-points, 5 steps) on 4 vCPUs (AMD EPYC).", "r²SCAN+rVV10 single point with band energies (4 atoms, 512 k-points, bands at 267 k-points): 10 s on 4 vCPUs (Intel Xeon 6975P-C).", "r²SCAN+rVV10 single point with density of states (4 atoms, 1,728 k-points): 15 s on 4 vCPUs (Intel Xeon 6975P-C).", "r²SCAN+rVV10+SOC single point with density of states (4 atoms, 1,728 k-points): 10 s on 16 vCPUs (AMD EPYC).", "Together these used 13 vCPU-minutes."]}}